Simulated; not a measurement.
{"formula": "NbNiCu", "space_group": "P6/mmm", "property": "orbital make-up of the electronic states", "method": {"name": "r²SCAN, with Löwdin's projections of the states", "program": "our DFT code", "known_error": "In our tests on 61 crystals, our DFT code and VASP agreed within 0.05 eV on a centre and 1 point on a share nine times in ten, but another choice of orbitals often changes a share by 10 to 60% of itself, and typically moves a centre by 0.1 eV, or by 0.3 for an early metal's d and 0.7 for a metal's p."}, "notes": ["Our DFT code projects the states on free atoms' orbitals, made orthogonal by Löwdin's method, and our own script averages over energy, so counts and shares are approximate.", "A shell's centre is the mean energy of the middle 80% of its filled states, over all its element's atoms, and its marks are the means around their 10% and 90% points. Its count includes its share of the bonds, so a formally empty shell has one too.", "Energies are from the Fermi level, and states are counted down to −12 eV, or −17 for Nb 4d. A shell may have gaps between its marks, so its centre is a mean and needn't be a level. Weight in a distant band can pull a mark far out, and the centre too.", "Densities of states are of both spins, and are converged to about 5%, except beside narrow peaks and in dips. Those at the Fermi level are averaged over about 0.1 eV, so beside a steep edge they take in its tail.", "The rest of the states lies in shells that aren't named, such as most elements' outer s, or in no orbital, as between the atoms. Most metals' empty p shells aren't projected on, so their neighbours' counts and shares take in part of that weight."], "structure": {"cell": {"a": 4.178, "c": 5.223}, "sites": [["Nb", "2e", 0, 0, 0.2384], ["Ni", "2c", "1/3", "2/3", 0], ["Cu", "2d", "1/3", "2/3", 0.5]], "relaxed_in": "r²SCAN", "starting_structure": "a calculated one from the Alexandria database"}, "values": {"filled_shells": {"Nb 4d": {"electrons_per_atom": 4.5, "centre_eV": -2.39, "lower_mark_eV": -4.9, "upper_mark_eV": -0.3}, "Ni 3d": {"electrons_per_atom": 8.8, "centre_eV": -1.67, "lower_mark_eV": -3.3, "upper_mark_eV": -0.4}, "Cu 3d": {"electrons_per_atom": 9.7, "centre_eV": -3.26, "lower_mark_eV": -4.4, "upper_mark_eV": -1.9}}, "states_at_the_fermi_level_per_eV_per_atom": 0.8, "mean_states_per_eV_per_atom_in_ranges_from_the_fermi_level": {"−1.5 to 0 eV": 1.53, "−0.3 to 0 eV": 1.23, "0 to 0.3 eV": 0.56, "0 to 1.5 eV": 0.41}, "shares_at_the_fermi_level_percent": {"Nb 4d": 47, "Ni 3d": 29, "Cu 3d": 6, "the rest": 18}, "states_at_the_fermi_level_per_eV_per_atom_of_its_element": {"Nb 4d": 1.13, "Ni 3d": 0.69, "Cu 3d": 0.15}}, "ground_state": {"method": "r²SCAN", "program": "our DFT code", "energy_above_hull_meV_per_atom": 66, "magnetic_order": "none"}, "notes_on_the_results": {"notes": ["Within 1.5 eV of the Fermi level the density of states, per eV and atom and averaged over about 0.1 eV, is highest (2.01) at −0.35 eV. Within 1.5 eV of the Fermi level it is lowest (0.21) at +0.95 eV."]}, "run_times": {"this_property": ["Our DFT code, r²SCAN single point with density of states (6 atoms, 700 k-points, 4,212-point k-mesh for the density of states): 41 s on 4 vCPUs (Intel Xeon)."]}}